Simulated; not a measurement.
{"formula": "Pd2PtAgAu4", "space_group": "P4/mmm", "property": "relaxed structure and formation energy", "method": {"name": "r²SCAN", "program": "dft", "known_error": "On alloys and other crystals with few anions or none in our tests, it missed measured formation enthalpies by 0.05 eV per atom and volumes by 1.5% on average. Its competing phases and elements may have used any of our builds. Put on one zero, their energies agreed within 0.13 meV per atom in nine of ten, but about one magnetic run in fifty ended in another state."}, "notes": ["A learned potential took the relaxation's first steps, and DFT finished it. No distortion of lower symmetry was looked for, except any that an order of spins or orbitals brings, so the crystal may be unstable against one.", "The values with spin–orbit coupling rest on a further run, with no atom moved. All the others leave it out.", "The hull is built from a list of measured and predicted phases of these elements, in the same method. Most of those were relaxed by a learned potential and then loosely by DFT, which in a few left the potential's cell as it was.", "In our tests the cohesive energies of 22 transition metals missed by 0.4 eV per atom on average, and a compound carries its elements' errors in proportion.", "The states at the Fermi level are averaged over about 0.1 eV.", "A label such as Pd1 counts that element's sites, in the structure's order.", "The formation energy is relative to fcc Pd (ferromagnetic in r²SCAN, unlike the real metal; the moments lower that metal by about 10 meV per Pd atom), fcc Pt, fcc Ag and fcc Au.", "Our list of phases has no other structure of this formula, so none was compared."], "structure": {"cell": {"a": 4.041, "c": 8.064}, "sites": [["Pd", "1a", 0, 0, 0], ["Pd", "1d", 0.5, 0.5, 0.5], ["Pt", "1b", 0, 0, 0.5], ["Ag", "1c", 0.5, 0.5, 0], ["Au", "4i", 0, 0.5, 0.2524]], "relaxed_in": "r²SCAN", "before_relaxation": {"source": "a calculated one from the Alexandria database", "space_group": "P4/mmm", "cell": {"a": 4.072, "c": 8.173}, "sites": [["Pd", "1a", 0, 0, 0], ["Pd", "1d", 0.5, 0.5, 0.5], ["Pt", "1b", 0, 0, 0.5], ["Ag", "1c", 0.5, 0.5, 0], ["Au", "4i", 0, 0.5, 0.2525]]}}, "values": {"formation_energy_eV_per_atom": -0.072, "energy_above_hull_meV_per_atom": 30, "cohesive_energy_eV_per_atom": 3.88, "band_gap_eV": 0.0, "states_at_fermi_level_per_eV_per_atom": 0.38, "unenhanced_sommerfeld_coefficient_mJ_per_K2_per_mol_of_atoms": 0.89, "density_g_per_cm3": 16.44, "volume_Å3_per_atom": 16.46, "magnetic_order": "none", "formation_energy_with_spin_orbit_eV_per_atom": -0.077, "band_gap_with_spin_orbit_eV": 0.0, "states_at_fermi_level_with_spin_orbit_per_eV_per_atom": 0.41, "dimensions_of_bonding": 3, "is_polar": false, "nearest_neighbours_Å": {"Pd–Au": 2.84, "Pt–Au": 2.84, "Pd–Ag": 2.86}, "neighbours": {"Pd1": "4 Ag at 2.86 Å and 8 Au at 2.87 Å [cuboctahedron]", "Pd2": "8 Au at 2.84 Å and 4 Pt at 2.86 Å [cuboctahedron]", "Pt": "8 Au at 2.84 Å and 4 Pd at 2.86 Å [cuboctahedron]", "Ag": "4 Pd at 2.86 Å and 8 Au at 2.87 Å [cuboctahedron]", "Au": "4 Pd (2 at 2.84 and 2 at 2.87 Å), 2 Pt at 2.84 Å, 4 Au at 2.86 Å and 2 Ag at 2.87 Å [cuboctahedron]"}, "lowest_mixture_of_other_formulas": [{"formula": "Pd2AgAu3", "space_group": "Fddd", "share_of_atoms": 0.429, "formation_energy_eV_per_atom": -0.126, "structure_is_from": "Alexandria"}, {"formula": "Pd3Au8", "space_group": "C2/m", "share_of_atoms": 0.393, "formation_energy_eV_per_atom": -0.099, "structure_is_from": "Alexandria"}, {"formula": "PtAg", "space_group": "R-3m", "share_of_atoms": 0.107, "formation_energy_eV_per_atom": -0.082, "structure_is_from": "the Materials Project"}, {"formula": "Pt", "share_of_atoms": 0.071}], "energy_above_that_mixture_meV_per_atom": 30}, "notes_on_the_results": {"notes": ["No lower state came from starting with parallel or opposed spins."]}, "run_times": {"relaxation_and_ground_state": ["The learned potential PET-MAD, first guess at the structure, which DFT may not use (8 atoms): 12 s on 4 vCPUs (AMD EPYC).", "r²SCAN single point, 12 runs: from 8 s (8 atoms, 216 k-points, light settings) to 37 s (16 atoms, 144 k-points, spin-polarised, light settings) on 4 vCPUs (AMD EPYC), summing to 3.7 min.", "r²SCAN relaxation (8 atoms, 294 k-points, 7 steps): 21 s on 4 vCPUs (AMD EPYC).", "r²SCAN relaxation (8 atoms, 648 k-points, 6 steps): 17 s on 16 vCPUs (AMD EPYC).", "r²SCAN single point with band energies (8 atoms, 384 k-points, bands at 160 k-points): 24 s on 4 vCPUs (AMD EPYC).", "r²SCAN single point with density of states (8 atoms, 144 k-points, 1,152-point k-mesh for the density of states): 16 s on 4 vCPUs (AMD EPYC).", "r²SCAN+SOC single point with density of states (8 atoms, 144 k-points, 1,152-point k-mesh for the density of states): 24 s on 16 vCPUs (AMD EPYC).", "Together these used 30 vCPU-minutes."]}}